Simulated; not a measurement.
{"step": "CH2OH* → CH2* + OH*", "face": "η₂-CuAl(001)", "about": "Part of a network of reactions for the thermal atomic layer deposition of CuAl on itself. The slab was cut from the crystal at rev-vdW-DF2's lattice (a = 12.064, b = 4.085, c = 6.914 Å), and is 11.3 Å thick, with its lowest 70% of atoms held and Al and Cu outermost. That cell is monoclinic, with β = 124.9°. In rev-vdW-DF2 it had the lowest surface energy of 43 endings of 6 low-index faces that aren't polar, each in its smallest cell, at chemical potentials midway between those of the film's equilibria with its two neighbouring solids. In rev-vdW-DF2's tests of this slab with Cl, CO and an adatom, a finer k-mesh than the energies' moved an energy of adsorption by up to 0.02 eV (1.6%), a wider cell (where the site was the same) by 0.01 eV (1.1%), and more held layers by 0.05 eV (3.6%), where the percentages are of those energies' mean size. The film is taken to be this form of the crystal, though it may grow in another, or be amorphous.", "method": "Plane-wave PAW DFT in our DFT code. rev-vdW-DF2 made the structures and vibrations, from starts that learned potentials proposed, and r²SCAN+rVV10, optB88-vdW and RPBE are single points on those structures. optB88-vdW is close kin to rev-vdW-DF2, so their agreement shows little, and RPBE has no dispersion, so it binds large fragments too weakly. A star marks what is adsorbed. Each fragment is alone in its cell on a clean face, where a film that grows is crowded and rough. Energies are electronic, with no zero-point energy unless they say so. The slab is Al60Cu55, with its lowest 80 atoms held, in a cell of 1.23 nm² by 27.5 Å, with a dipole correction. Its k-mesh is 2×2 shifted for structures and 3×3 shifted for energies, which are extrapolated from a Gaussian smearing of 0.2 eV. Each energy had a search for lower electronic states. rev-vdW-DF2's also tested for a magnet, and the other methods have spin only where it found one. Wavenumbers are with the slab held still, so by the reduced mass the stretch of a bond to one of its atoms is too low, by up to about half where that atom is much the lighter. Reactants and products are each at their lowest found, and apart, from runs that aren't among those timed here. Atoms count as bonded within 1.22 times the sum of their covalent radii plus 0.1 Å, and hollows of different stacking aren't told apart.", "search": "The learned potential PET-MAD began 18 scans and 40 guesses with the bonds half made, and refined the lowest, which it also tried at 24 other places. Another learned potential climbed from 32 copies of the lowest tops. DFT tried 2 of the lowest paths, and a lower one may exist. Moves between sites and conformers are taken to be faster than the step. One calculator jumped between all these structures, which is the likely cause of any warning on its trajectory's energy.", "known_errors": ["Against 15 barriers of small molecules on Ru, Rh, Ir and NiAl, derived from measurements (three are those of functionals that match molecular beams, one of them RPBE), the mean absolute error was 0.41 eV (46% of the mean size) in rev-vdW-DF2, 0.50 (55%) in r²SCAN+rVV10, 0.35 (39%) in optB88-vdW and 0.16 (18%) in RPBE. On average rev-vdW-DF2 put the 7 from the gas 0.56 eV (77%) too low, the 5 splittings on the surface 0.29 eV (31%) too low and the 3 recombinations 0.28 eV (22%) too high. In rev-vdW-DF2, 29 differences between them of over 0.2 eV (0.87 on average) were 58% off, and 86% had the right sign. So rev-vdW-DF2 missed our pass mark (0.2 eV and 25%, with differences under 50% off and 85% right in sign). RPBE met it. Trends between faces are barely tested. No measured case had a halogen, a precursor or a large ligand, or was on Mo or a silicide.", "A random 162 steps were searched again on PET-MAD alone, about three times as hard and from another seed. In rev-vdW-DF2 its top was over 0.1 eV lower (about 14% of a typical barrier) in 24, and that much higher in 11. Only 10 of the lower ones were converged saddles that lead to the products, and those were at most 0.5 eV lower.", "As a test of the program alone, VASP made r²SCAN+rVV10 single points on the same structures for 1099 steps of smaller fragments without spin. Its barriers differed from our DFT code's by a mean 0.004 eV (0.6% of their mean size), and by at most 0.03."], "outcome": "The top is a saddle that was converged on DFT's forces, with a negative curvature along its mode. DFT relaxations from its two sides gave the structures before and after it. Those could stop at 0.05 eV/Å, so either may be a shelf and no true minimum.", "top_above_the_reactants_eV": {"rev-vdW-DF2": 0.7, "r²SCAN+rVV10": 0.71, "optB88-vdW": 0.6, "RPBE": 0.65, "range": "0.11 eV, 17% of their mean size (0.11 eV without RPBE)"}, "reaction_energy_eV": {"rev-vdW-DF2": -1.1, "r²SCAN+rVV10": -0.97, "optB88-vdW": -1.24, "RPBE": -1.09, "range": "0.27 eV, 25% of their mean size (0.27 eV without RPBE)", "signs": "agree"}, "rates": {"about": "By transition-state theory, at kT/h over the highest in free energy of the top and the two sides, with no tunnelling, diffusion or count of equivalent paths. Where two fragments meet, a constant is per site, and is to be multiplied by both coverages. The adsorbate's atoms vibrate harmonically on a rigid slab, with imaginary modes and those under 50 cm⁻¹ raised to that, which understates the entropy of what is loosely bound.", "°C": [200, 300, 400], "forward": {"rev-vdW-DF2_zero_point_change_to_the_top_eV": -0.13, "rev-vdW-DF2_prefactor_over_the_top_at_300_°C_per_s": "4.9e+13", "log10_rate_constant_per_s": {"rev-vdW-DF2": [7.5, 8.7, 9.5], "r²SCAN+rVV10": [7.4, 8.6, 9.5], "optB88-vdW": [8.6, 9.6, 10.3], "RPBE": [8.1, 9.2, 10.0], "range": [1.2, 1.0, 0.8], "range_without_RPBE": [1.2, 1.0, 0.8]}}, "backward": {"rev-vdW-DF2_zero_point_change_to_the_top_eV": -0.04, "rev-vdW-DF2_prefactor_over_the_top_at_300_°C_per_s": "2.7e+13", "log10_rate_constant_per_s": {"rev-vdW-DF2": [-5.4, -2.0, 0.3], "r²SCAN+rVV10": [-4.2, -1.0, 1.2], "optB88-vdW": [-5.8, -2.4, 0.0], "RPBE": [-4.7, -1.5, 0.8], "range": [1.6, 1.4, 1.2], "range_without_RPBE": [1.6, 1.4, 1.2]}}}, "in_rev-vdW-DF2": {"apart": {"CH2OH*": "C to 1 Al; O to 1 Al", "CH2*": "C to 2 Al", "OH*": "O to 2 Al"}, "along_the_path": {"before": {"eV_against_the_top_on_the_structures_mesh": -0.67, "parting_C1–O4_Å": 1.51, "bonded": "C to 1 Al; O to 1 Al"}, "top": {"eV_against_the_top_on_the_structures_mesh": 0.0, "parting_C1–O4_Å": 2.27, "bonded": "C to 1 Al; O to 1 Al"}, "after": {"eV_against_the_top_on_the_structures_mesh": -1.45, "parting_C1–O4_Å": 3.33, "bonded": "C to 1 Al and 1 Cu; O to 2 Al"}}, "at_the_top": {"bonds_to_the_slab_Å": {"C1–Al(s)": [1.95], "O4–Al(s)": [1.8]}, "own_bonds_Å": {"C1–H2": 1.1, "C1–H3": 1.1, "O4–H5": 0.97}, "bader_charge_e": -1.33, "bader_charges_e": {"C1": -0.63, "H2": 0.04, "H3": 0.02, "O4": -1.29, "H5": 0.54}, "work_function_eV": {"clean": 4.09, "with_it": 4.03}, "moment_of_the_cell_μB": 0.36, "largest_move_of_a_slab_atom_Å": 0.49, "wavenumbers_cm-1": "223i 100 126 138 312 463 482 524 600 705 809 1324 2989 3082 3684", "structure_Å": "C1 0.00 0.00 2.01; H2 -0.68 -0.19 2.85; H3 0.97 0.38 2.34; O4 -0.82 2.11 1.87; H5 -0.43 2.60 2.62; Al(s) -0.31 -0.73 0.23; Al(s) -0.56 2.79 0.23"}}, "run_times": ["a search for a fragment's poses with the learned potential PET-MAD (120 atoms): 242 s on 16 vCPUs (AMD EPYC).", "a search for a step's saddles with the learned potential PET-MAD (120 atoms): 1,973 s on 16 vCPUs (AMD EPYC).", "rev-vdW-DF2 search for a saddle and its ends in our DFT code, with the learned potential PET-MAD choosing the steps (120 atoms): 1,853 s on 16 vCPUs (Intel Xeon).", "rev-vdW-DF2 relaxation of a slab in our DFT code (115 atoms): 109 s on 16 vCPUs (Intel Xeon).", "rev-vdW-DF2 single point on a slab in our DFT code, with a search for lower electronic states, 3 runs (115 to 120 atoms): 61 to 2,161 s each on 16 vCPUs (Intel Xeon).", "r²SCAN+rVV10 single point on a slab in our DFT code, with a search for lower electronic states (115 atoms): 171 s on 16 vCPUs (AMD EPYC).", "optB88-vdW single point on a slab in our DFT code, with a search for lower electronic states (115 atoms): 266 s on 16 vCPUs (Intel Xeon).", "RPBE single point on a slab in our DFT code, with a search for lower electronic states (115 atoms): 43 s on 16 vCPUs (AMD EPYC).", "searches for saddles and their ends with a learned potential, and not DFT (120 atoms): 19 s on one shared H100.", "r²SCAN+rVV10 single point on a slab in our DFT code, with a search for lower electronic states (120 atoms): 244 s on 32 vCPUs (AMD EPYC).", "optB88-vdW single point on a slab in our DFT code, with a search for lower electronic states (120 atoms): 243 s on 32 vCPUs (AMD EPYC).", "RPBE single point on a slab in our DFT code, with a search for lower electronic states (120 atoms): 154 s on 32 vCPUs (AMD EPYC).", "rev-vdW-DF2 force constants of an adsorbate by finite differences in our DFT code (120 atoms): 844 s on 16 vCPUs (AMD EPYC)."]}